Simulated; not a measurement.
{"formula": "Ga3AlAs4", "space_group": "P-43m", "property": "point defect", "of": {"defect": "Al vacancy"}, "method": {"name": "r²SCAN supercell at one k-point, searched from several starting structures in PBEsol, corrected for its size, and set against HSE06's band edges, with the energies of the states that are stable or nearly so from a larger supercell of 96 atoms", "program": "VASP 6.6.1, with our DFT code for the band edges and the permittivity, and pydefect 0.10.1 for the correction", "known_error": "This sort of defect wasn't checked systematically, but donors' levels deeper than 0.1 eV were 0.4 eV from measured ones on average, and anion vacancies' 0.6 eV; formation energies were 0.5 eV off for Schottky and Frenkel pairs, nearly all in halides, and a like calculation of neutral oxygen vacancies was 0.8 eV off; those tests had no larger supercell."}, "notes": ["The remaining notes are on the crystal's structure and ground state.", "The gap in r²SCAN is typically 20 to 30% too narrow, by our tests."], "caution": "Some of these results are doubtful; see the notes after them.", "values": {"host_band_gap_eV": 1.66, "stable_charges": null, "transition_levels": [{"charges": "+3/+1", "above_valence_band_eV": 0.26, "below_conduction_band_eV": 1.4}, {"charges": "+1/-1", "above_valence_band_eV": null, "below_conduction_band_eV": null}, {"charges": "-1/-2", "above_valence_band_eV": null, "below_conduction_band_eV": null}, {"charges": "-2/-3", "above_valence_band_eV": null, "below_conduction_band_eV": null}], "formation_energy_with_fermi_level_at_valence_band_top_eV": {"+3": 1.95, "+2": 2.33, "+1": 2.47, "-1": null, "-2": null, "-3": 4.95}, "formation_energy_with_fermi_level_in_mid_gap_eV": null, "growth_for_these_energies": {"favours_the_defect": "most", "chemical_potentials_from_elements_at_0_K_eV": {"Al": -1.25}, "in_equilibrium_with": ["elemental As", "solid AlAs from the Materials Project"]}, "opposite_growth": {"chemical_potentials_from_elements_at_0_K_eV": {"Al": -0.34}, "in_equilibrium_with": ["elemental Ga", "solid AlAs from the Materials Project", "solid GaAs from the Materials Project"], "adds_to_formation_energy_eV": 0.91}, "unpaired_electrons": {"+3": 0, "+1": 0, "-1": 2, "-2": 1, "-3": 0}}, "structure": {"cell": {"a": 5.671}, "sites": [["Ga", "3c", 0, 0.5, 0.5], ["Al", "1a", 0, 0, 0], ["As", "4e", 0.2498, 0.2498, 0.2498]], "relaxed_in": "r²SCAN", "starting_structure": "an ordered model of a disordered alloy, made by putting other elements into a structure from the Materials Project or the Crystallography Open Database and relaxing it with the learned potential PET-OMat"}, "ground_state": {"method": "r²SCAN", "program": "our DFT code", "energy_above_hull_meV_per_atom": 3, "magnetic_order": "none"}, "notes_on_the_results": {"notes": ["Charges from +3 to −3 were calculated, in a supercell of 48 atoms whose images lie 9.8 Å apart. There, at one mean-value k-point, away from Γ, VASP relaxed 36 defect structures with PBEsol, and then, with r²SCAN, the best at each charge that the defect held. A relaxation stops, often at its first step in the second functional, once it is predicted to gain under 4 meV more in the first or 8 meV in the second, and that gain is counted. One that runs out of steps may have up to 50 meV left. The size correction (after Kumagai and Oba) uses a static permittivity of 12.6.", "Aligned by the mean electrostatic potential, HSE06's valence-band top lies 0.18 eV below r²SCAN's, and its conduction-band bottom 0.20 eV above r²SCAN's, whose gap is 1.28 eV with the supercell's settings. Unless it is said below, a deep level stays put while those edges move, so its depth changes by that edge's shift.", "With r²SCAN, VASP also relaxed the states that are stable or nearly so in a larger supercell, of 96 atoms whose images lie 13.9 Å apart, and corrected them likewise. That changed their energies by +0.02 eV at +3, −0.18 eV at +2, −0.22 eV at +1, −0.20 eV at 0, −0.27 eV at −1 and −0.10 eV at −3. The results include those changes, while the structures, the relaxation that follows a capture and the energy of any state that wasn't run there are the first cell's. Counting from the valence-band top, the first cell alone gave (+3/+1) at 0.38 eV; (+1/−1) at 0.44 eV; (−1/−2) at 0.65 eV; (−2/−3) at 0.83 eV. Not all of that is settled. A still larger cell might move (+3/+1) and the formation energy by up to as much again, either way.", "Not every state passed its checks in the larger supercell: at a charge of −2, a carrier that was held in the first cell didn't stay localised there. So that cell gives no settled energy at a charge of −2. Any figure for that charge is only rough, and takes its change from the nearest states that passed, as −0.19 eV at −2. That leaves the list of stable charges, the formation energy in mid-gap and the levels (−1/−2) and (−2/−3) unsettled.", "The level (+3/+1) takes more than one electron at once (negative U), and there the charge +2 lies 0.12 eV higher.", "At a charge of −3, its 4 nearest As (at first 2.45 Å away) move about 0.25 Å inwards. At a charge of −2, with one unpaired electron and 47% of the atoms' spin on one As, its 4 nearest As (at first 2.45 Å away) move about 0.2 Å inwards. At a charge of −1, with two unpaired electrons and 53% of the atoms' spin on two As, its 4 nearest As (at first 2.45 Å away) move by up to 0.3 Å inwards. At a charge of +1, one As atom nearby moves 2.3 Å, into the empty site, and then has 3 As at 2.49 Å. At a charge of +3, one As atom nearby moves 2.3 Å, into the empty site, and then has 3 As at 2.48 Å.", "These energies put the crystal 3 meV per atom above its competing phases of other formulas, which is within the functional's error, so it is taken as level with them, which narrows the chemical potentials' range or fixes them.", "The following capture's numbers are only for information, and aren't settled, since the energy of one of its two charges isn't. At a charge of −3 the defect can capture a hole from the valence-band top, which frees 0.91 eV. The atoms then move, by 2.5 amu^½ Å in mass-weighted distance, and give 0.11 eV to phonons, so the emission peaks at 0.80 eV. By the forces that set off that motion, the phonons' mean energy is 14 meV, and so the Huang–Rhys factor is 7.9. That makes the band 0.09 eV wide at half its height in the cold, and 0.18 eV at 300 K. The two states' parabolas cross 1.4 eV up, which is the classical barrier to capture without light. Any error in HSE06's gap passes into these energies.", "At a charge of −1 or above, the vacancy's holes can bond the anions around it in many ways. So further starting structures brought those anions together, or moved one towards the empty site. The most promising new structures, if any, were also relaxed in r²SCAN, and count where it finds them clearly lower. A still lower one isn't ruled out. That near the valence-band top, and at so high a charge, (+3/+1) may not lie in the gap at all, given the error of the correction for the cell's size.", "This method gives each carrier all of its band edge's move from r²SCAN to HSE06, or none of it, though a carrier may really take a part. Carriers that several atoms near the defect share, or that spread widely only in the larger supercell, are given none, which may leave the calculated state too low at a charge of 0, −1 and −2. So the energy at a charge of 0 or −1 turns on that, and isn't settled. That leaves the list of stable charges and the levels (+1/−1) and (−1/−2) unsettled.", "These numbers aren't settled, and are only for information. The charges that came out stable are +3, +1, −1, −2 and −3. With the Fermi level at the valence-band top, the formation energy came out at 3.06 eV at a charge of 0, 3.31 eV at −1 and 4.04 eV at −2. Counted from the valence-band top, the runs put the level (+1/−1) at 0.42 eV, the level (−1/−2) at 0.73 eV and the level (−2/−3) at 0.91 eV. In mid-gap the formation energy came out at 2.38 eV.", "With the Fermi level less than 0.01 eV below the conduction-band bottom its energy is below zero, so it would form until it had pushed the Fermi level back.", "The size correction reaches 1.8 eV in the first supercell, so the energy at a charge of −3 is less sure. Each charge's spin was chosen at a k-point that splits degenerate levels, and in PBEsol unless another came close there, so a higher one may be the true one. At a charge of +1 and +3 it has in effect become As on Al's site beside a vacancy of As. No barrier to that change was calculated, so a plain vacancy may persist, with other levels. Only the nearest neighbours are listed, so longer bonds may be left out."]}, "run_times": {"this_property": ["Our DFT code, r²SCAN single point (8 atoms, 54 k-points): 5 s on 4 vCPUs (AMD EPYC).", "Our DFT code, HSE06 single point with band energies (8 atoms, 5×5×5 k-mesh, bands at 1 k-point): 34 s on 16 vCPUs (AMD EPYC).", "Our DFT code, r²SCAN single point with band energies (8 atoms, 5×5×5 k-mesh, bands at 4 k-points): 5 s on 4 vCPUs (AMD EPYC).", "Our DFT code, r²SCAN DFPT Γ-point phonons, permittivity and Born charges with their ground state (8 atoms, 128 k-points, 432-point k-mesh for the density and further k-points of its own for the field's response): 35 s on 16 vCPUs (AMD EPYC).", "pydefect, finite-size charge corrections, 51 runs: 1 to 7 s each on 4 vCPUs, summing to 1.9 min.", "Its runs, timed or not, include those on the perfect crystal, and any on an element, but not those behind its hull of competing phases."]}}